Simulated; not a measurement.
{"formula": "Cs3Sc2Cl9", "space_group": "R-3c", "property": "refractive index and optical absorption", "method": {"name": "r²SCAN+rVV10 by independent particles, moved to HSE06's gap, without excitons, local fields, phonons or spin–orbit coupling", "program": "dft", "known_error": "In our tests on 54 crystals with direct gaps over 1.2 eV, it missed the refractive index measured below the gap by 3% on average, while Abbe numbers were about a quarter too high, and absorption near the edge was often only half the measured."}, "notes": ["The onsets rest on HSE06's gap, which is too narrow in such halides, and leave out excitons, which lower a real edge and so take back part of that error. In our tests on five, that gap lay from 1.5 eV under the measured edge of absorption to 0.3 above it.", "The remaining notes are on the crystal's structure and ground state.", "The gap of a halide in r²SCAN+rVV10 is typically 25 to 35% too narrow, by our tests."], "structure": {"cell": {"a": 12.598, "c": 17.848}, "sites": [["Cs", "18e", 0.339, 0, 0.25], ["Sc", "12c", 0, 0, 0.1518], ["Cl", "18e", 0.847, 0, 0.25], ["Cl", "36f", 0.0035, 0.1694, 0.4118]], "relaxed_in": "r²SCAN+rVV10", "starting_structure": "a measured one from the Crystallography Open Database"}, "values": {"refractive_index_at_long_wavelengths": 1.75, "electronic_permittivity": 3.06, "refractive_index_at_589_nm": 1.78, "refractive_index_at_589_nm_by_polarisation": {"across c": 1.78, "along c": 1.77}, "birefringence_at_long_wavelengths": 0.018, "birefringence_at_589_nm": 0.02, "abbe_number": 36, "onset_of_direct_absorption_at_1_per_μm_eV": 5.56, "onset_above_band_gap_eV": 0.16, "onset_of_direct_absorption_at_10_per_μm_eV": 5.61, "direct_absorption_at_589_nm_per_μm": 0, "efficiency_of_an_ideal_solar_cell_0.5_μm_thick_by_direct_absorption_percent": 0.0}, "ground_state": {"method": "r²SCAN+rVV10", "program": "dft", "energy_above_hull_meV_per_atom": 0, "magnetic_order": "none"}, "notes_on_the_results": {"notes": ["Every transition is moved up by 1.09 eV, which makes the least direct gap 5.40 eV, as in HSE06. That is also its band gap.", "The transition across r²SCAN+rVV10's least direct gap, at Γ, is forbidden or nearly so: its Kane energy 2|p|²/m is under 0.01 eV. The first transition at that point whose mean Kane energy is 1 eV or more lies 0.40 eV higher.", "The polarisations' onsets lie close together: their spread, from where one reaches 1 per μm to where all do, is 0.01 eV.", "Up to 12 eV, the mean ε₂, smoothed, has peaks of 3.1 at 5.9 eV, 2.7 at 7.4 eV, 3.0 at 9.2 eV and 3.0 at 10.1 eV."]}, "run_times": {"this_property": ["HSE06 single point with band energies (28 atoms, 2×2×2 k-mesh, bands at 1 k-point): 21 s on 32 vCPUs (AMD EPYC).", "r²SCAN+rVV10 single point with independent-particle optics, 2 runs (28 atoms, 3×3×3 k-mesh): 23 s (1 k-point for the optics, 90 empty bands) and 5.7 min (164 empty bands) on 16 vCPUs (AMD EPYC).", "Together these used 1.8 vCPU-hours."]}}